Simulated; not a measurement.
{"film": "amorphous In–Sn oxide (In:Sn = 9:1)", "defect": "one H in an oxygen vacancy", "method": "Plane-wave PAW DFT in our DFT code, at the one k-point (¼, ¼, ¼) and at the film's own fixed lattice. r²SCAN found the structures, with the middle of a smooth cutoff at 330 eV in the searches and then at 540 eV. HSE06, DD-PBE0 and HISS are single points at those structures, at 510 eV. DD-PBE0 has 1/ε∞ = 0.242 of exact exchange, by the film's calculated ε∞, and HISS is a double range-separated hybrid. An even number of electrons was relaxed without spin, and then tested for a lower magnetic state in r²SCAN, but in the hybrids only at saddles with a narrow gap. \"HSE06, relaxed\" is no single point, but has each structure converged again in HSE06. At each charge DFT relaxed starting structures about the site, and for a full shell that stayed there a learned potential proposed more. The lowest form at the site was taken, which needn't be the lowest in the cell. Where hops were searched, it then settled, step by step, into any lower minimum that it reaches with its electrons kept, either over less than 0.2 eV or, if that minimum is no hop away, by a way no higher than its lowest hop. Values are for the settled form unless they say otherwise. Only forms with the H on metal were searched, and a hydroxyl beside trapped electrons may lie lower, as one did by 1.1 eV in r²SCAN in a cell of amorphous SnO₂. Further electrons count as the defect's if a metal within 4.2 Å of the H has a good share of them, so their trap may be a new bond beside it. Some starts at −1 moved metals, an O or the H by 1 to 3 Å to make room for one, and how fast such a form arises is unknown. The learned potential followed up only the first round of those starts, and only where that gave a new or lower form. A formation energy has the Fermi level at the conduction edge, counts O from ½O₂ and H from ½H₂ at rest, and has Kumagai and Oba's correction for a charge's images. A level (q/q′) is the Fermi level at which those charges tie. Levels are counted from the same method's conduction edge in the perfect cell, with its atoms at rest, so a negative one is in the gap and a positive one in the band. A hop moves an O or H by over 1.5 Å to another site, or changes what an H is bonded to. It keeps any trapped electrons at every minimum and saddle on its way, and in r²SCAN has a barrier back of at least 0.15 eV. Its barrier is r²SCAN's highest saddle over the start, with no zero-point energy or correction for images. Where it has several, those within 0.1 eV of that one were tested too, and some lower ones, as where its prefactor is large. Its rate adds the waiting time over any of them that lengthens the wait by a quarter or more in some method. An untested one may still be the slowest. A rate is along that one way, and counts no time in any minimum but the start. A hop's end may fall further. A single hop may be undone, so these aren't the activation energies of diffusion. Rates are from harmonic transition-state theory with quantum modes and no thermal expansion, times Skodje and Truhlar's tunnelling factor for a parabolic barrier. A prefactor is one saddle's rate divided by exp(−barrier/kT), so it includes the zero-point energy, which the barrier leaves out. Every method's rate has r²SCAN's prefactor, in which any other mode within 15 cm⁻¹ of zero counts as 15. A site that has no such form, as one that traps nothing, has no value. A hop is a site's lowest of its sort in r²SCAN, even where the defect would sooner ionise. A site has no value where none of that sort was converged, and may have none where its search suggests a lower one, so those that have one needn't be typical. Nor has it one in a method in which the hop is shallow, with a filled level at its start or a counted saddle over the conduction edge or within 0.3 eV of it. Two sites of a cell that give the same values, as where they lead to one form, count once. Each quantity is over the sites that have it in all the methods shown, and a method that lacks over a fifth of its sites isn't shown. Sites are grouped by the metals about the vacant site, the hydroxyl's O or the hydride, and for a level about the O that was taken out.", "film's_making": "The film is modelled by 6 cubic and periodic cells of 153 atoms, with no surface and no hydrogen of their own. They're fully oxidised (In at +3, Sn at +4), so no cation dopes them, and they have no carriers. A learned potential cooled each from a melt, at 30 K/ps from 1,900 to 700 K, at no pressure. Its cations began mixed at random, and cells so small can't show whether they would separate. 6 more of this film's cells were dropped for beginning to crystallise. r²SCAN relaxed the cells to zero pressure, though a cube keeps a shear stress, mostly of 1 to 2 GPa, and aged them: it put a vacancy (neutral, and +2) or a proton at each O, or a hydride beside each metal atom, relaxed, undid that and relaxed again, and kept forms that were over 0.04 eV lower with no O–O or metal–metal bond. A wider search can still find lower ones. A sputtered or ALD film isn't made so, and its structure may differ.", "known_errors": {"levels": "A random sample of defects was repeated, across some tens of amorphous oxides of In or Sn with various other cations. At the same structures, 34 r²SCAN levels differed in VASP by 0.03 eV, and 70 formation energies by 0.05 (root mean squares; 2 and 4% of the gap). From each method's conduction edge, 136 levels lay on average 0.53 eV higher in r²SCAN than in the RPA with G₀W₀'s edge, and 0.38 higher in HSE06 (20 and 14% of G₀W₀'s gap). DD-PBE0's and HISS's differed from the RPA's by 2 and 4% of it (root mean squares), though their gaps are 19 and 23% wider. None of those was a one-electron level, or that of a hydroxyl's own search. The following tests are of the same methods in amorphous In–Ga–Zn oxides, and not in this film. At 34 sites r²SCAN's search was repeated with twice the effort and another seed. Of their 60 forms, 49 kept their energy within 0.05 eV. Seven came out lower, by up to 0.4 eV (about 30% of r²SCAN's gap), and four higher, by up to 0.75. Forms in five compositions were relaxed again in cells eight times as large, in r²SCAN at the lower cutoff and with no new search. Some bare vacancies then gave their electrons to the band, and fell by 0.4 to 1.5 eV (30% of r²SCAN's gap or more), so the small cell can hold forms that a film wouldn't. They were all three neutral ones whose filled level lay within 0.3 eV of the conduction edge, three of 13 from there to 0.7, and seven of nine at +1 within 0.6, but none of 13 deeper forms. With electrons kept at the defect, 39 levels moved by 0.05 eV (root mean square; 4% of that gap), and 81 formation energies by 0.06, but 20 others, in which more than five atoms move over 0.5 Å, by 0.18 (15%). Those tests were made before starts that rearrange the film were added at −1. With about twice the starts, that form's energy then stayed within 0.05 eV at 11 of 16 sites, fell at two, by up to 0.7 eV (about half of r²SCAN's gap), and rose at three, by up to 0.5. In cells eight times as large, 20 forms with two electrons trapped beside one H were relaxed again too. Five of the nine whose filled level lay over r²SCAN's conduction edge or within 0.3 eV of it gave them to the band, but none of 11 deeper ones. With their electrons kept, their levels moved by 0.05 eV (root mean square; 3% of r²SCAN's gap).", "hops": "A random sample of defects was repeated, across some tens of amorphous oxides of In or Sn with various other cations. At the same structures, 55 r²SCAN barriers differed in VASP by 0.04 eV (root mean square; 5% of their mean). Against the RPA at the same structures, 227 barriers differed by 14% of their mean in r²SCAN, 8% in HSE06, 7% in DD-PBE0 and 18% in HISS (root mean squares). On average r²SCAN's were 7% lower, and HISS's 7% higher. The following tests are of the same methods in amorphous In–Ga–Zn oxides, and not in this film. At 34 sites r²SCAN's search was repeated with twice the effort and another seed. Of their 50 lowest barriers, 37 stayed within 0.05 eV. The rest moved by a median of 24%, and three several-fold, mostly as the defect began in another form. At the full cutoff and with opposite finite differences, 12 hops' r²SCAN prefactors moved by 0.08 of a decade (root mean square; 20%), but the harmonic approximation itself wasn't tested. Converged again in cells eight times as large, in r²SCAN at the lower cutoff, 61 barriers moved by 0.10 eV (root mean square; 12% of their mean), and most where the defect rearranges the film widely. Nine more had saddles whose filled level lay over r²SCAN's conduction edge or within 0.3 eV of it, and at least four of those ionised. Even with their electrons kept at the defect, the nine fell by 25% on average (17% in HSE06 at those structures), and two by over 75%."}, "lab_check": {"levels": "Nothing that this method gives for defects in this film has been checked against measurements. Against six measured amorphous oxides with Sn or Mg, HSE06's gaps were on average 31% too narrow, and HISS's and DD-PBE0's 12 and 15% off (root mean squares). What follows is of the same method in oxides of In, Ga and Zn alone. We found no measured thermodynamic level or formation energy of this defect in an amorphous film, so those and their trends with composition are unchecked. In crystalline ZnO, r²SCAN makes H on an O site a shallow donor, as is observed. Five of hydrogen's harmonic wavenumbers in crystalline ZnO and In₂O₃ were 5.3% from measured ones in r²SCAN (root mean square, with the stretches' anharmonicity taken out), which just misses our bar of 5%. This defect's two were 8% low and 5% high. HSE06's gap of amorphous InGaZnO₄ is 21% under measured ones, and DD-PBE0's and HISS's are 8 to 9% over.", "hops": "Nothing that this method gives for defects in this film has been checked against measurements. Against six measured amorphous oxides with Sn or Mg, HSE06's gaps were on average 31% too narrow, and HISS's and DD-PBE0's 12 and 15% off (root mean squares). What follows is of the same method in oxides of In, Ga and Zn alone. We found no measured barrier or rate that is known to be this defect's, so these values are unchecked. Models of films' anneals and transistors' drift that were built on like calculations have missed their tests against measurements."}, "density_g/cm³": 6.94, "sites": "12 in 6 cells, each chosen at random, apart from its cell's others", "the level (+1/−1) from the conduction edge, in eV": {"sites": 12, "note": "At 1 of the film's sites the form at charge −1 lies over 1 eV above another trap that its search found, and such sites raise the mean. At 10 of those 12 sites it rests on a form that is shallow in r²SCAN, with a filled level over the conduction edge or within 0.3 eV of it, and half or more of such forms ionised in a larger cell of an In–Ga–Zn oxide."}, "the level (+1/−1) from the conduction edge once each charge has made the most downhill of its lowest few hops, if any, in eV": {"sites": 12, "note": "At 1 of the film's sites the form at charge −1 lies over 1 eV above another trap that its search found, and such sites raise the mean. At 10 of those 12 sites it rests on a form that is shallow in r²SCAN, with a filled level over the conduction edge or within 0.3 eV of it, and half or more of such forms ionised in a larger cell of an In–Ga–Zn oxide."}, "the formation energy at charge +1, in eV": {"sites": 12, "note": "At 1 of those 12 sites it rests on a form that is shallow in r²SCAN, with a filled level over the conduction edge or within 0.3 eV of it, and half or more of such forms ionised in a larger cell of an In–Ga–Zn oxide."}, "the formation energy at charge −1, in eV": {"sites": 12, "note": "At 1 of the film's sites the form at charge −1 lies over 1 eV above another trap that its search found, and such sites raise the mean. At 9 of those 12 sites it rests on a form that is shallow in r²SCAN, with a filled level over the conduction edge or within 0.3 eV of it, and half or more of such forms ionised in a larger cell of an In–Ga–Zn oxide."}, "the trapped electrons' Kohn–Sham level, where it's the highest filled one, at charge −1, from the conduction edge, in eV": {"sites": 12, "note": "It leaves out any site whose level is buried in the valence band in one of these methods, and so may be too shallow. At 9 of those 12 sites it rests on a form that is shallow in r²SCAN, with a filled level over the conduction edge or within 0.3 eV of it, and half or more of such forms ionised in a larger cell of an In–Ga–Zn oxide."}, "the energy of filling the same site's vacancy from H₂, from charge 0 to +1, for each H and with electrons at the conduction edge, in eV": {"sites": 9}, "the energy of filling the same site's vacancy from H₂, from charge +2 to +1, for each H and with electrons at the conduction edge, in eV": {"sites": 9}, "the barrier of the lowest hop found at charge +1 (from H on metal to a hydroxyl), in eV": {"sites": 7, "note": "In r²SCAN the defect would probably ionise first at 4 of them."}, "log10 of the rate per second of the lowest hop found at charge +1 (from H on metal to a hydroxyl), at 100 °C": {"sites": 7}, "log10 of the rate per second of the lowest hop found at charge +1 (from H on metal to a hydroxyl), at 250 °C": {"sites": 7}, "log10 of the rate per second of the lowest hop found at charge +1 (from H on metal to a hydroxyl), at 400 °C": {"sites": 7}, "the barrier of the lowest hop found at charge +1 (H moves among the metals), in eV": {"sites": 7, "note": "In r²SCAN the defect would probably ionise first at 5 of them."}, "log10 of the rate per second of the lowest hop found at charge +1 (H moves among the metals), at 100 °C": {"sites": 7}, "log10 of the rate per second of the lowest hop found at charge +1 (H moves among the metals), at 250 °C": {"sites": 7}, "log10 of the rate per second of the lowest hop found at charge +1 (H moves among the metals), at 400 °C": {"sites": 7}}